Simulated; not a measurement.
{"formula": "Ag3VCl7", "space_group": "Cm", "property": "effective masses", "method": {"name": "r²SCAN+U+rVV10 without spin–orbit coupling or phonons, as the bare bands' conductivity masses, averaged over each edge's carriers at 300 K", "program": "The DFT code and BoltzTraP2 26.3.1"}, "notes": ["A carrier's mass is the harmonic mean over directions.", "The distance to the next band is the least at one k-point, among the states within 0.1 eV of the edge.", "A density-of-states mass is that of one band with both spins which would hold as many carriers.", "The moments are held in their order, which a real crystal may have lost at 300 K. Another order, even of nearly the same energy, can halve or double a heavy mass.", "Values are capped at 50 mₑ. A heavier mass is only rough, and the interpolation's noise can make it far too light.", "These masses can depend strongly on the U, and with the same U two codes differed by a quarter in one of our tests. Real carriers in such a crystal may hop as small polarons, which are left out.", "Coordinates of k are in the reciprocal axes of the conventional cell.", "The remaining notes are on the crystal's structure and ground state.", "In our tests on five chlorides and bromides, the gap in r²SCAN with a U was up to 1.5 eV too narrow.", "r²SCAN+U+rVV10 can choose the wrong magnetic order, or give one to a crystal that really has none.", "A U can give moments to a compound with one d electron that really has none, as it does the metal SrVO₃, and VO₂, whose ions really pair."], "caution": "Some of these results are doubtful; see the notes after them.", "values": {"electron_mass_mₑ": 4.6, "electron_masses_by_direction_mₑ": {"along b": 2.6, "along a": 4.0, "normal to the ab plane": "over 50"}, "electron_density_of_states_mass_mₑ": 4.2, "effective_density_of_conduction_states_at_300_K_per_cm3": 2.2e+20, "conduction_bottom_at": "zone-boundary point k = (1, 0, −0.5)", "distance_to_the_next_conduction_band_of_its_spin_eV": 0.12, "distance_to_the_conduction_bottom_of_the_other_spin_eV": 1.24, "hole_mass_mₑ": 3.3, "hole_masses_by_direction_mₑ": {"at 6° from c": 2.1, "at 6° from the normal to the bc plane": 3.5, "along b": 6.9}, "hole_density_of_states_mass_mₑ": 6.2, "effective_density_of_valence_states_at_300_K_per_cm3": 3.8e+20, "valence_top_at": "zone-boundary point k = (0.5, 0.5, −0.5)", "distance_to_the_next_valence_band_of_its_spin_eV": 0.01, "distance_to_the_valence_top_of_the_other_spin_eV": 0.04}, "structure": {"cell": {"a": 11.91, "b": 7.163, "c": 7.502, "beta": 122.92}, "sites": [["Ag", "2a", 0, 0, 0], ["Ag", "4b", 0.0323, 0.2813, 0.4522], ["V", "2a", 0.638, 0, -0.0157], ["Cl", "2a", 0.1352, 0, 0.3959], ["Cl", "2a", 0.5232, 0, 0.1566], ["Cl", "2a", 0.7323, 0, 0.7709], ["Cl", "4b", -0.0209, 0.2738, 0.746], ["Cl", "4b", 0.2728, 0.2638, 0.1796]], "relaxed_in": "r²SCAN+U+rVV10 (U = 1 eV on V)", "starting_structure": "a calculated one from the Alexandria database"}, "ground_state": {"method": "r²SCAN+U+rVV10", "program": "dft", "energy_above_hull_meV_per_atom": 79, "magnetic_order": "ferromagnetic"}, "notes_on_the_results": {"notes": ["Electrons, whose edge lies at the zone-boundary point k = (1, 0, −0.5): 2.61 mₑ along b, 4.02 along a and 66 normal to the ab plane, with a harmonic mean of 4.64. Their density-of-states mass, that of one band with both spins which would hold as many carriers as all their valleys do, is 4.20 mₑ. At the edge's own wavevector, the next band of its spin lies 0.40 eV higher. Among the states within 0.1 eV of the edge, that vertical distance falls to about 0.12 eV. The other spin's edge lies about 1.24 eV higher.", "HSE06 puts the valence top at zone-boundary point k = (0.5, 0.5, 0), so the holes' masses may differ from these.", "The gap of these bands, 0.42 eV, is well under HSE06's, 1.37, but HSE06 can overstate the gaps of such compounds, so either may be the nearer.", "The real crystal may be a metal, without these band edges.", "The remaining notes are on the crystal's structure and ground state.", "The crystal's relaxation moved far from the starting structure."], "on_the_method": {"known_error": "We have no test on magnets or on bands as narrow as its electrons' and holes', whose masses depend strongly on the functional and the U, and whose real carriers often hop as small polarons."}}, "run_times": {"this_property": ["r²SCAN+U+rVV10 single point with band energies, 5 runs (11 atoms, 256 k-points, spin-polarised): from 20 s (bands at 57 k-points) to 77 s (bands at 320 k-points) on 16 vCPUs, summing to 4.7 min.", "BoltzTraP2, band interpolation and Boltzmann transport (11 atoms, 10 bands, 585 irreducible k-points): 7 s on 4 vCPUs (AMD EPYC).", "Together these used 75 vCPU-minutes."]}}